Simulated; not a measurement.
{"material": "I4/mmm WSi₂(001) on P6/mmm NbAu₂(10-10)", "family": "joints between two conductors", "design": {"substrate": "NbAu2", "film": "WSi2", "fit": 1}, "method": "One abrupt interface between two stoichiometric slabs in vacuum, at 0 K, with the film strained to the substrate. Indices are on the axes of each space group's standard setting. Each crystal was relaxed beforehand in r²SCAN+rVV10 in VASP. The learned potential PET-MAD ranked its faces and endings, and with D3 chose the arrangement, and but for magnetic metals and some other magnets set the film's thinning and inner displacements and each slab's far face, which DFT holds as they are. r²SCAN+rVV10 in our DFT code (PAW, 480 eV, dipole correction) relaxed up to 6 Å on each side of the interface, and the same atoms of each slab alone, for up to three pairs of endings. The values are those of the pair with the highest work of separation less the cost of its two cuts, which is the potential's less what the bare slabs gain in DFT.", "check_against_measurements": {"summary": "The works were compared with published values for 30 pairs. The 6 pairs of solid elements, whose values rest on estimated surface energies, were 0.27 J/m² off (root mean square), but the 24 of a metal on a carbide, nitride or boride, mostly measured as liquid drops and then raised by 28% (the median by which the solid metals' calculated surface energies exceed their liquids' measured surface tensions), were 1.3 J/m² too high on average, and their differences hardly beat predicting none (1.15 against 1.26 J/m²). The work functions of 41 faces, nearly all of elements, were 0.31 eV off, and 0.11 eV too low on average. Works between other compounds, and the distance, are unchecked. About a fifth of the library was added after this comparison: most of its magnets, ordered alloys and semimetals, every crystal of over 24 atoms, and those with Pr, Nd or a noble gas.", "properties": {"work of separation": {"bar": "missed, with an error in a change of 1.18 J/m², against a bar of 0.45 and 1.44 for predicting no change", "least_change_taken_as_resolved": "1.45 J/m²"}, "contact potential": {"bar": "missed, with an error in a change of 0.41 eV, against a bar of 0.30 and 0.82 for predicting no change", "least_change_taken_as_resolved": "0.45 eV"}}}, "warnings": ["Nothing tests how far the two crystals would react in time, or whether this interface could be grown. Other faces, endings or oxygen contents can give very different values."], "substrate": {"formula": "NbAu2", "space_group": "P6/mmm", "lattice_lengths_A": [4.65, 4.65, 2.733], "face": "(10-10)", "cells_in_the_ending": 1, "outer_planes_before_relaxing": "Nb, Au at 1.3 Å, Au at 2.7 Å", "on_the_relaxed_bare_face": "each element's outermost atom lies at a depth of 0.0 Å for Nb and 0.9 Å for Au", "bare_work_function_eV": 4.13}, "film": {"formula": "WSi2", "space_group": "I4/mmm", "lattice_lengths_A": [3.204, 3.204, 7.795], "face": "(001)", "cells_in_the_ending": 1, "outer_planes_before_relaxing": "Si, W at 1.3 Å, Si at 2.6 Å", "on_the_relaxed_bare_face": "each element's outermost atom lies at a depth of 0.0 Å for Si and 1.2 Å for W", "note": "The lattice lengths are the unstrained crystal's, and the bare levels the strained film's.", "bare_work_function_eV": 4.6}, "fit": "6 cells of WSi₂(001) on 5 of NbAu₂(10-10), with [110] along [1-210], in 63.6 Å² and 99 atoms; the film is strained by +2.6% and +0.6% in the plane and −0.4% along its normal", "values": {"work_of_separation_J_per_m2": 4.59, "shortest_distance_across_A": 2.37, "contact_potential_eV": 0.47}, "standard_errors": {}, "definitions": {"work_of_separation_J_per_m2": "The energy to part the interface into two relaxed slabs, with the film still strained.", "shortest_distance_across_A": "The shortest distance between an atom of the substrate and one of the film.", "contact_potential_eV": "The film's work function less the substrate's, on the bare faces that join."}, "search": ["the learned potential PET-MAD, with D3's dispersion, relaxed 30 placings of 3 pairs of endings, and has a work of separation of 4.56 J/m² for this one", "NbAu₂ ends, before relaxing and in one cell of its face, in Nb, Au at 1.3 Å, Au at 2.7 Å", "WSi₂ ends, before relaxing and in one cell of its face, in Si, W at 1.3 Å, Si at 2.6 Å"], "other_endings": ["in the same DFT with NbAu₂ ending in Au, Nb at 1.3 Å, Au at 2.7 Å, which ranks 1.15 J/m² behind: contact potential −0.82 eV and work of separation 3.28 J/m², with a bare work function of 5.41 eV for NbAu₂ and Si–Au nearest across (its joined cell's furthest atom, of Si, moved 0.40 Å)"], "bonding": "shortest distance across 2.37 Å (Si–Nb, the film's atom first); contacts within 1.17 times their covalent radii and 0.7 Å of both atoms' shortest: Si–Nb 18.9 per nm² at 2.37–2.83 Å, Si–Au 3.1 per nm² at 2.83 Å, W–Nb 1.6 per nm² at 3.01 Å", "structure": {"cell_A": [[0.0, 4.65, 0.0], [-13.667, 0.0, 0.0], [0.0, 0.0, 35.84]], "symbols": "Au Au Nb Au Au Nb Au Au Nb Au Au Nb Au Au Nb Au Au Nb Au Au Nb Au Au Nb Au Au Nb Au Au Nb Au Au Nb Au Au Nb Au Au Nb Au Au Nb Au Au Nb Si W Si Si W Si Si W Si Si W Si Si W Si Si W Si Si W Si Si W Si Si W Si Si W Si Si W Si Si W Si Si W Si Si W Si Si W Si Si W Si Si W Si Si W Si", "substrate_atoms": 45, "positions_from_the_learned_potential_A": [[-9.56, 0.0, 6.71], [-9.56, 2.33, 8.07], [-10.93, 0.0, 9.35], [-9.57, 2.33, 10.74], [-9.57, 4.65, 12.03], [-10.95, 2.34, 13.38], [-9.58, 4.64, 14.66], [-9.58, 2.3, 16.12], [-10.9, 4.64, 17.2], [-6.82, 0.0, 6.71], [-6.83, 2.33, 8.07], [-8.2, 0.0, 9.35], [-6.83, 2.33, 10.74], [-6.83, 4.65, 12.03], [-8.2, 2.34, 13.38], [-6.85, 0.05, 14.68], [-6.86, 2.39, 16.14], [-8.26, 4.64, 17.2], [-4.09, 0.0, 6.71], [-4.1, 2.33, 8.07], [-5.46, 0.0, 9.35], [-4.1, 2.33, 10.74], [-4.1, 4.65, 12.03], [-5.46, 2.33, 13.41], [-4.1, 4.62, 14.74], [-4.12, 2.29, 16.19], [-5.6, 0.1, 17.22], [-1.36, 0.0, 6.71], [-1.36, 2.33, 8.07], [-2.73, 0.0, 9.35], [-1.37, 2.33, 10.74], [-1.37, 4.65, 12.03], [-2.74, 2.32, 13.42], [-1.38, 4.62, 14.74], [-1.36, 2.29, 16.19], [-2.75, 4.41, 17.52], [-12.29, 0.0, 6.71], [-12.3, 2.33, 8.07], [-13.66, 0.0, 9.35], [-12.3, 2.33, 10.74], [-12.3, 4.65, 12.03], [-0.02, 2.33, 13.41], [-12.31, 0.05, 14.68], [-12.3, 2.39, 16.14], [-13.55, 0.11, 17.22], [-7.3, 1.17, 29.13], [-7.3, 3.49, 27.9], [-7.3, 1.17, 26.64], [-7.3, 3.49, 25.35], [-7.3, 1.17, 24.07], [-7.31, 3.5, 22.77], [-7.29, 1.2, 21.45], [-7.27, 3.55, 20.19], [-7.15, 1.4, 18.93], [-11.86, 1.17, 29.13], [-11.86, 3.49, 27.9], [-11.86, 1.17, 26.64], [-11.86, 3.49, 25.35], [-11.86, 1.17, 24.07], [-11.85, 3.5, 22.77], [-11.86, 1.2, 21.45], [-11.89, 3.55, 20.19], [-12.0, 1.4, 18.93], [-9.58, 3.49, 29.13], [-9.58, 1.17, 27.9], [-9.58, 3.49, 26.64], [-9.58, 1.17, 25.35], [-9.58, 3.49, 24.07], [-9.58, 1.16, 22.75], [-9.58, 3.46, 21.43], [-9.58, 1.13, 20.15], [-9.58, 3.3, 18.92], [-2.74, 1.17, 29.13], [-2.75, 3.49, 27.9], [-2.74, 1.17, 26.64], [-2.75, 3.49, 25.35], [-2.75, 1.17, 24.07], [-2.75, 3.49, 22.84], [-2.74, 1.16, 21.48], [-2.74, 3.49, 20.38], [-2.73, 1.78, 18.75], [-0.47, 3.49, 29.13], [-0.47, 1.17, 27.9], [-0.47, 3.49, 26.64], [-0.47, 1.17, 25.35], [-0.47, 3.49, 24.07], [-0.47, 1.16, 22.79], [-0.45, 3.47, 21.52], [-0.51, 1.13, 20.23], [-0.63, 3.33, 19.03], [-5.02, 3.49, 29.13], [-5.02, 1.17, 27.9], [-5.02, 3.49, 26.64], [-5.02, 1.17, 25.35], [-5.02, 3.49, 24.07], [-5.02, 1.16, 22.79], [-5.03, 3.47, 21.51], [-4.98, 1.13, 20.22], [-4.86, 3.33, 19.03]], "relaxed_positions_A": [[-9.56, 0.0, 6.71], [-9.56, 2.33, 8.07], [-10.93, 0.0, 9.35], [-9.57, 2.33, 10.74], [-9.57, 4.65, 12.03], [-10.93, 2.34, 13.4], [-9.57, 4.64, 14.67], [-9.57, 2.3, 16.12], [-10.88, 4.64, 17.25], [-6.82, 0.0, 6.71], [-6.83, 2.33, 8.07], [-8.2, 0.0, 9.35], [-6.83, 2.33, 10.74], [-6.83, 4.65, 12.03], [-8.21, 2.34, 13.4], [-6.84, 0.04, 14.69], [-6.86, 2.39, 16.16], [-8.27, 4.64, 17.25], [-4.09, 0.0, 6.71], [-4.1, 2.33, 8.07], [-5.46, 0.0, 9.35], [-4.1, 2.33, 10.74], [-4.1, 4.65, 12.03], [-5.45, 2.32, 13.44], [-4.1, 4.62, 14.74], [-4.11, 2.29, 16.2], [-5.62, 0.11, 17.29], [-1.36, 0.0, 6.71], [-1.36, 2.33, 8.07], [-2.73, 0.0, 9.35], [-1.37, 2.33, 10.74], [-1.37, 4.65, 12.03], [-2.74, 2.32, 13.43], [-1.38, 4.62, 14.74], [-1.37, 2.29, 16.2], [-2.74, 4.42, 17.53], [-12.29, 0.0, 6.71], [-12.3, 2.33, 8.07], [-13.66, 0.0, 9.35], [-12.3, 2.33, 10.74], [-12.3, 4.65, 12.03], [-0.02, 2.32, 13.44], [-12.31, 0.04, 14.69], [-12.29, 2.39, 16.16], [-13.53, 0.12, 17.29], [-7.29, 1.15, 29.16], [-7.3, 3.48, 27.92], [-7.29, 1.15, 26.67], [-7.3, 3.48, 25.37], [-7.3, 1.15, 24.1], [-7.31, 3.5, 22.79], [-7.27, 1.21, 21.45], [-7.26, 3.54, 20.19], [-7.17, 1.43, 18.93], [-11.85, 1.15, 29.16], [-11.85, 3.48, 27.92], [-11.85, 1.15, 26.67], [-11.85, 3.48, 25.37], [-11.85, 1.15, 24.1], [-11.84, 3.5, 22.79], [-11.87, 1.21, 21.45], [-11.89, 3.54, 20.19], [-11.98, 1.44, 18.93], [-9.57, 3.48, 29.16], [-9.57, 1.15, 27.92], [-9.57, 3.48, 26.67], [-9.57, 1.15, 25.37], [-9.57, 3.48, 24.1], [-9.57, 1.15, 22.78], [-9.57, 3.45, 21.45], [-9.57, 1.12, 20.15], [-9.57, 3.27, 18.95], [-2.74, 1.15, 29.16], [-2.74, 3.48, 27.92], [-2.74, 1.15, 26.67], [-2.74, 3.48, 25.37], [-2.74, 1.15, 24.1], [-2.74, 3.48, 22.87], [-2.74, 1.16, 21.52], [-2.74, 3.48, 20.39], [-2.74, 1.87, 18.64], [-0.46, 3.48, 29.16], [-0.46, 1.15, 27.92], [-0.46, 3.48, 26.67], [-0.46, 1.15, 25.37], [-0.46, 3.48, 24.1], [-0.47, 1.15, 22.81], [-0.46, 3.45, 21.53], [-0.54, 1.11, 20.2], [-0.62, 3.3, 19.04], [-5.02, 3.48, 29.16], [-5.02, 1.15, 27.92], [-5.02, 3.48, 26.67], [-5.02, 1.15, 25.37], [-5.02, 3.48, 24.1], [-5.01, 1.15, 22.81], [-5.02, 3.45, 21.53], [-4.94, 1.11, 20.2], [-4.86, 3.3, 19.04]], "largest_force_eV_per_A": 0.054}, "run_times": ["structure search with the learned potential PET-MAD and D3 (99 atoms): 193 s on 16 vCPUs (AMD EPYC).", "r²SCAN+rVV10 relaxation of a slab in our DFT code, 5 runs (45 to 99 atoms): 92 to 447 s each on 16 vCPUs (Intel Xeon).", "r²SCAN+rVV10 single point of a slab in our DFT code, 5 runs (45 to 99 atoms): 29 to 193 s each on 16 vCPUs (AMD EPYC, Intel Xeon)."]}